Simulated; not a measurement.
{"formula": "TiAg", "space_group": "P4/nmm", "property": "orbital make-up of the electronic states", "method": {"name": "r²SCAN, with Löwdin's projections of the states", "program": "our DFT code", "known_error": "In our tests on 61 crystals, our DFT code and VASP agreed within 0.05 eV on a centre and 1 point on a share nine times in ten, but another choice of orbitals often changes a share by 10 to 60% of itself, and typically moves a centre by 0.1 eV, or by 0.3 for an early metal's d and 0.7 for a metal's p."}, "notes": ["Our DFT code projects the states on free atoms' orbitals, made orthogonal by Löwdin's method, and our own script averages over energy, so counts and shares are approximate.", "A shell's centre is the mean energy of the middle 80% of its filled states, over all its element's atoms, and its marks are the means around their 10% and 90% points. Its count includes its share of the bonds, so a formally empty shell has one too.", "Energies are from the Fermi level, and states are counted down to −12 eV, or −17 for Ti 3d. A shell may have gaps between its marks, so its centre is a mean and needn't be a level. Weight in a distant band can pull a mark far out, and the centre too.", "Densities of states are of both spins, and are converged to about 5%, except beside narrow peaks and in dips. Those at the Fermi level are averaged over about 0.1 eV, so beside a steep edge they take in its tail.", "The rest of the states lies in shells that aren't named, such as most elements' outer s, or in no orbital, as between the atoms. Most metals' empty p shells aren't projected on, so their neighbours' counts and shares take in part of that weight."], "values": {"filled_shells": {"Ti 3d": {"electrons_per_atom": 2.9, "centre_eV": -1.4, "lower_mark_eV": -3.4, "upper_mark_eV": -0.6}, "Ag 4d": {"electrons_per_atom": 9.8, "centre_eV": -5.15, "lower_mark_eV": -6.3, "upper_mark_eV": -3.9}}, "states_at_the_fermi_level_per_eV_per_atom": 0.33, "mean_states_per_eV_per_atom_in_ranges_from_the_fermi_level": {"−1.5 to 0 eV": 0.8, "−0.3 to 0 eV": 0.27, "0 to 0.3 eV": 0.73, "0 to 1.5 eV": 1.18}, "shares_at_the_fermi_level_percent": {"Ti 3d": 57, "Ag 4d": 4, "the rest": 39}, "states_at_the_fermi_level_per_eV_per_atom_of_its_element": {"Ti 3d": 0.37, "Ag 4d": 0.026}}, "structure": {"origin_choice": 2, "cell": {"a": 2.898, "c": 8.16}, "sites": [["Ti", "2c", 0.25, 0.25, 0.1158], ["Ag", "2c", 0.25, 0.25, 0.6274]], "relaxed_in": "r²SCAN", "starting_structure": "a calculated one from the Materials Project"}, "ground_state": {"method": "r²SCAN", "program": "our DFT code", "energy_above_hull_meV_per_atom": 0, "magnetic_order": "none"}, "notes_on_the_results": {"notes": ["Within 1.5 eV of the Fermi level the density of states, per eV and atom and averaged over about 0.1 eV, is highest (1.77) at +1.15 eV. Within 1.5 eV of the Fermi level it is lowest (0.25) at −0.15 eV."]}, "run_times": {"this_property": ["Our DFT code, r²SCAN single point with density of states (4 atoms, 720 k-points, 4,232-point k-mesh for the density of states): 29 s on 4 vCPUs (Intel Xeon)."]}}